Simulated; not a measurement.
{"formula": "La2Rh4GeAs3", "space_group": "P-4m2", "property": "plasma frequency and Fermi velocity", "method": {"name": "r²SCAN", "program": "The DFT code and BoltzTraP2 26.3.1", "known_error": "In our tests on 28 metals, its plasma frequencies missed the measured ones by 13% in the median and were mostly too high, most of all in the magnets Fe and FeSn, at 1.7 and 2.6 times the measured."}, "notes": ["BoltzTraP2 interpolated the bands from 288 irreducible k-points. The sums over the Fermi surface are at 300 K, without spin–orbit coupling. The plasma frequency is Drude's, unscreened. All electrons are taken to have one mean free path λ, which isn't calculated. Correlations that make electrons heavier are left out.", "These are the figures of the magnetic order that is given, and can change much with that order."], "caution": "The crystal's structure or ground state is in some doubt; see the notes after the results.", "structure": {"cell": {"a": 4.313, "c": 9.981}, "sites": [["La", "2g", 0, 0.5, 0.2553], ["Rh", "1a", 0, 0, 0], ["Rh", "1b", 0.5, 0.5, 0], ["Rh", "2g", 0, 0.5, 0.6195], ["Ge", "1c", 0.5, 0.5, 0.5], ["As", "1d", 0, 0, 0.5], ["As", "2g", 0, 0.5, 0.8665]], "relaxed_in": "r²SCAN", "starting_structure": "a calculated one from the Alexandria database"}, "values": {"plasma_frequency_eV": 3.58, "rms_fermi_velocity_1e5_m_per_s": 4.01, "resistivity_times_mean_free_path_1e-16_ohm_m2": 16.3, "lowest_plasma_frequency_eV": 1.91, "highest_plasma_frequency_eV": 4.17, "resistivity_times_mean_free_path_along_best_axis_1e-16_ohm_m2": 12.1, "resistivity_times_mean_free_path_along_worst_axis_1e-16_ohm_m2": 51.9, "spin_polarisation_of_current_percent": 5}, "ground_state": {"method": "r²SCAN", "program": "dft", "energy_above_hull_meV_per_atom": 31, "magnetic_order": "ferromagnetic", "kind_of_order_is_decided_in_this_method": false}, "notes_on_the_results": {"notes": ["The plasma frequency is 4.17 eV in the ab plane and 1.91 along c, with a root mean square of 3.58.", "The resistivity times λ is 12.1 × 10⁻¹⁶ Ω m² in the ab plane and 51.9 along c, with a harmonic mean of 16.3.", "The mean plasma frequency is 2.59 eV for the majority spin and 2.47 eV for the minority spin, which add in squares. In these sums the two spins have 0.34 and 0.22 states per eV and atom, with root-mean-square velocities of 3.73 and 4.41 × 10⁵ m/s. With one relaxation time, the current's spin polarisation is 5%, in favour of the majority spin.", "The remaining notes are on the crystal's structure and ground state.", "The magnetic order is undecided, since the lowest states are too close to rank with confidence. DFT often gives a metal weak moments that the real one lacks, so this one's may not be real.", "The ground state leaves out spin–orbit coupling, which is strong on Rh, and can change or remove the moments, and with them the order and any gap."]}, "run_times": {"this_property": ["r²SCAN single point with band energies, 5 runs (10 atoms, 512 k-points, spin-polarised): from 26 s (bands at 50 k-points) to 83 s (bands at 320 k-points) on 16 vCPUs (AMD EPYC), summing to 4.9 min.", "BoltzTraP2, band interpolation and Boltzmann transport, 3 runs (10 atoms, 14 bands): from 4 s (50 irreducible k-points) to 7 s (288 irreducible k-points) on 4 vCPUs (AMD EPYC), summing to 17 s.", "Together these used 79 vCPU-minutes."]}}